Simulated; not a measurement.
{"formula": "PdPt5Cu4", "space_group": "P4/mmm", "property": "Bader charges", "method": {"name": "r²SCAN, with Bader's analysis of the density", "program": "our DFT code", "known_error": "In our tests on over 100 crystals, our DFT code's and VASP's mean charges of an element differed by 0.01 e in the median, and by about 0.3 e at most, in perchlorates, where our DFT code's match a calculation with all the electrons."}, "notes": ["Sites are numbered by element in the order of the structure's list, and are given only where an element's atoms differ by 0.05 e or more.", "A Bader charge is not an oxidation state: in a salt it's usually smaller, and in an alloy it also counts how the atoms share the space.", "Our own script averages the atoms' charges, and gives any maximum of the density on a bond between two like atoms of a non-metal or metalloid to those atoms.", "Electrons between the atoms, as in an electride, count as an atom's unless the density has a maximum there.", "The values leave out spin–orbit coupling."], "caution": "The crystal's structure or ground state is in some doubt; see the notes after the results.", "values": {"mean_charges_e": {"Pd": 0.13, "Pt": -0.35, "Cu": 0.41}, "charges_of_unlike_sites_e": {"Pt1": -0.41, "Pt2": -0.27, "Pt3": -0.41}, "mean_basin_volumes_Å3": {"Pd": 14.0, "Pt": 16.8, "Cu": 10.1}}, "structure": {"cell": {"a": 2.743, "c": 18.333}, "sites": [["Pd", "1a", 0, 0, 0], ["Pt", "1d", 0.5, 0.5, 0.5], ["Pt", "2h", 0.5, 0.5, 0.1095], ["Pt", "2h", 0.5, 0.5, 0.3047], ["Cu", "2g", 0, 0, 0.2071], ["Cu", "2g", 0, 0, 0.4024]], "relaxed_in": "r²SCAN", "starting_structure": "a calculated one from the Alexandria database"}, "ground_state": {"method": "r²SCAN", "program": "our DFT code", "energy_above_hull_meV_per_atom": 30, "magnetic_order": "ferromagnetic", "kind_of_order_is_decided_in_this_method": false}, "notes_on_the_results": {"notes": ["The remaining notes are on the crystal's structure and ground state.", "The magnetic order is undecided, since the lowest states are too close to rank with confidence. DFT often gives a metal weak moments that the real one lacks, so this one's may not be real."]}, "run_times": {"this_property": ["Our DFT code, r²SCAN single point with Bader charges (10 atoms, 676 k-points, spin-polarised): 72 s on 16 vCPUs (Intel Xeon)."]}}